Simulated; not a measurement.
{"formula": "Zn5Te4S", "space_group": "Imm2", "property": "Seebeck coefficient against doping and temperature", "of": {"carriers": "holes"}, "method": {"name": "Boltzmann equation at a constant relaxation time, on HSE06's bands with spin–orbit coupling, as our own script fitted them to its levels and r²SCAN's", "program": "The DFT code and BoltzTraP2 26.3.1", "known_error": "In our only tests with gaps over 1 eV in r²SCAN, on three oxides and TiCoSb, whose gaps reach 2.2 eV, it fell short of all 14 measured coefficients, typically by a third. Our checks add no k-points between the lines that a note describes, so a value can occasionally be off by several times what they show, above all where many bands cross near an edge, as in a supercell."}, "notes": ["Each mass is that of one parabolic band with as many holes and the same conductivity or Seebeck coefficient.", "While one sign of carrier conducts, the coefficient depends on how the relaxation time changes with energy, and not on its length. The second set of values has scattering in proportion to the density of states, which in doped crystals missed measurements by more, nearly always falling short, and sometimes had the wrong sign.", "The highest power factor is sought among the dopings of 10¹⁷ to 10²¹ per cm³ that give the coefficient the carriers' own sign, and leave the Fermi level within 0.5 eV of the gap.", "Doping only moves the Fermi level in the static crystal's bands, which is crude at 10²¹ per cm³. Phonon drag and polarons are left out, and whether the crystal can be so doped or so heated isn't calculated.", "The remaining notes are on the crystal's structure and ground state.", "The gap in r²SCAN+rVV10 is typically 20 to 30% too narrow, by our tests.", "With spin–orbit coupling a gap in r²SCAN+rVV10 is usually too narrow, so it needn't be nearer the real one than the gap without."], "caution": "Some of these results are doubtful; see the notes after them.", "structure": {"cell": {"a": 4.204, "b": 21.059, "c": 5.909}, "sites": [["Zn", "2a", 0, 0, 0], ["Zn", "4d", 0, 0.2007, 0.0522], ["Zn", "4d", 0, 0.4113, 0.0535], ["Te", "4d", 0, 0.0953, 0.2894], ["Te", "4d", 0, 0.3048, 0.2916], ["S", "2b", 0, 0.5, 0.2928]], "relaxed_in": "r²SCAN+rVV10", "starting_structure": "a calculated one, made by putting other elements into a structure from the Materials Project or the Crystallography Open Database and relaxing it with the learned potential PET-OMat"}, "values": {"net_doping_per_cm3": [1e+18, 1e+19, 1e+20, 1e+21], "seebeck_coefficient_microvolt_per_K": {"300 K": [435, 247, 84, 22], "600 K": [524, 327, 141, 48], "900 K": [574, 377, 187, 73]}, "seebeck_coefficient_with_scattering_by_density_of_states_microvolt_per_K": {"300 K": [349, 172, 63, -2], "600 K": [466, 273, 104, -2], "900 K": [520, 324, 138, 5]}, "seebeck_coefficient_by_axis_microvolt_per_K": {"a": {"300 K": [439, 249, 82, 12], "600 K": [520, 323, 133, 33], "900 K": [562, 365, 172, 59]}, "b": {"300 K": [346, 158, null, 44], "600 K": [537, 353, 267, 82], "900 K": [702, 509, 339, 114]}, "c": {"300 K": [434, 247, 91, 29], "600 K": [536, 340, 159, 56], "900 K": [596, 399, 212, 79]}}, "conductivity_over_relaxation_time_1e18_per_ohm_m_s": {"300 K": [0.073, 0.71, 6.0, 32], "600 K": [0.061, 0.6, 5.4, 31], "900 K": [0.052, 0.52, 4.8, 30]}, "conductivity_over_relaxation_time_by_axis_1e18_per_ohm_m_s": {"a": {"300 K": [0.17, 1.6, 14, 47], "600 K": [0.14, 1.4, 12, 48], "900 K": [0.12, 1.1, 10, 48]}, "b": {"300 K": [0.0065, 0.052, null, 14], "600 K": [0.0034, 0.032, 0.28, 13], "900 K": [0.0043, 0.043, 0.48, 12]}, "c": {"300 K": [0.046, 0.44, 3.8, 34], "600 K": [0.04, 0.4, 3.7, 33], "900 K": [0.037, 0.37, 3.6, 31]}}, "undoped_seebeck_coefficient_microvolt_per_K": {"900 K": -463}, "undoped_seebeck_coefficient_with_scattering_by_density_of_states_microvolt_per_K": {"900 K": -956}, "undoped_seebeck_coefficient_by_axis_microvolt_per_K": {"a": {"900 K": -86}, "b": {"900 K": -1029}, "c": {"900 K": -616}}, "undoped_conductivity_over_relaxation_time_1e18_per_ohm_m_s": {"900 K": 4.5e-05}, "undoped_conductivity_over_relaxation_time_by_axis_1e18_per_ohm_m_s": {"a": {"900 K": 6.3e-05}, "b": {"900 K": 3e-05}, "c": {"900 K": 4.2e-05}}, "undoped_carriers_of_each_sign_per_cm3": {"900 K": 240000000000000.0}, "fermi_level_below_the_valence_band_top_eV": {"300 K": [-0.06, 0.01, 0.11, 0.45], "600 K": [-0.19, -0.06, 0.09, 0.44], "900 K": [-0.33, -0.15, 0.05, 0.42]}, "conductivity_mass_in_electron_masses": {"300 K": [0.38, 0.4, 0.47, 0.89], "600 K": [0.46, 0.47, 0.52, 0.91], "900 K": [0.54, 0.54, 0.59, 0.93]}, "seebeck_mass_in_electron_masses": {"300 K": [0.63, 0.66, 0.63, 0.74], "600 K": [0.63, 0.63, 0.6, 0.8], "900 K": [0.62, 0.62, 0.62, 0.84]}, "highest_power_factor_over_relaxation_time_1e10_W_per_m_K2_s": {"300 K": 5.6, "600 K": 11, "900 K": 17}, "doping_at_that_power_factor_per_cm3": {"300 K": 4e+19, "600 K": 7e+19, "900 K": 1e+20}, "seebeck_coefficient_at_that_power_factor_microvolt_per_K": {"300 K": 149, "600 K": 167, "900 K": 162}, "gap_of_these_bands_eV": 1.81}, "ground_state": {"method": "r²SCAN+rVV10", "program": "dft", "energy_above_hull_meV_per_atom": 30, "magnetic_order": "none"}, "notes_on_the_results": {"notes": ["The bands are r²SCAN's, corrected by a fit to HSE06's own levels at 36 k-points. Near the edges the fit misses a point that is left out of it by about 1 meV, on average.", "The bands have a gap of 1.81 eV, against a gap of 1.36 eV in r²SCAN with spin–orbit coupling.", "Within 0.3 eV of their top, the valence bands have maxima at Γ (one valley) and at Γ (one valley, 0.24 eV lower).", "The sums count the calculated bands' states within 1.2 eV of the band edges, with BoltzTraP2's limit on the Fermi function's argument (fd._FD_XMAX) set to 60. For the second set, our script finds the mean squared velocity at each energy in bins of 0.005 meV, on up to eight randomly shifted k-meshes.", "BoltzTraP2 interpolated the bands from 217 k-points that symmetry leaves distinct, and misses further points near the edges by about 1 meV. The crystal's lattice planes lie up to 10.5 Å apart, so each k-point near a band edge was put on a line of 16 across the zone, at right angles to those planes. As a check, the sums were repeated with lines of half as many, and with a Fourier series that is smoother from one line to the next, each time with other random shifts. That changes the given tables of Seebeck coefficients and conductivities by 3% or less, with a coefficient's size taken as at least 86 μV/K and at most 500. The values along an axis are null wherever it conducts under 2% as well as the best, since the fit's errors of a few meV can exceed the bands' own dispersion along it.", "The undoped values hang on the gap, and the coefficient above all on the assumption that electrons and holes have the same relaxation time. At 900 K they hold only for a perfect crystal, since a real one's defects can outnumber so few carriers. At 300 and 600 K so few carriers cross the gap that they aren't given.", "The values without an axis are for grains of all orientations side by side. It can conduct under 5% as well along b as it does at best, so the coefficient there is of little use."]}, "run_times": {"this_property": ["r²SCAN single point, 2 runs (10 atoms): 11 s (40 k-points) and 23 s (200 k-points) on 4 vCPUs (AMD EPYC).", "r²SCAN single point with band energies, 2 runs (10 atoms, 40 k-points): 10 s (bands at 8 k-points) and 23 s (bands at 60 k-points) on 4 vCPUs (AMD EPYC).", "r²SCAN+SOC single point with band energies, 4 runs (10 atoms, 40 k-points): from 11 s (bands at 6 k-points) to 30 s (bands at 58 k-points) on 16 vCPUs (AMD EPYC), summing to 84 s.", "Gaussian-process model of a hybrid's correction to the bands, 3 runs: 1 s each on 4 vCPUs (Intel Xeon), summing to 3 s.", "HSE06+SOC single point with band energies, 2 runs (10 atoms, 15 k-points, light settings): 2.7 min (bands at 12 k-points) and 3.7 min (bands at 18 k-points) on 16 vCPUs (AMD EPYC).", "r²SCAN+SOC single point with band energies, 2 runs (10 atoms, 40 k-points, bands at 61 k-points): 52 to 54 s each on 16 vCPUs (Intel Xeon).", "BoltzTraP2, band interpolation and Boltzmann transport, 3 runs (10 atoms, 12 bands): from 13 s (217 irreducible k-points) to 23 s (148 irreducible k-points) on 4 vCPUs (AMD EPYC), summing to 54 s.", "BoltzTraP2, band interpolation and search for valleys (10 atoms, 12 bands, 101 irreducible k-points): 5 s on 4 vCPUs (AMD EPYC).", "Together these used 2.7 vCPU-hours."]}}